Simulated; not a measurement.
{"formula": "Ba2ZnO3", "space_group": "C2/c", "property": "Bader charges", "method": {"name": "r²SCAN, with Bader's analysis of the density", "program": "our DFT code", "known_error": "In our tests on over 100 crystals, our DFT code's and VASP's mean charges of an element differed by 0.01 e in the median, and by about 0.3 e at most, in perchlorates, where our DFT code's match a calculation with all the electrons."}, "notes": ["A Bader charge is not an oxidation state: in a salt it's usually smaller, and in an alloy it also counts how the atoms share the space.", "Our own script averages the atoms' charges, and gives any maximum of the density on a bond between two like atoms of a non-metal or metalloid to those atoms.", "The remaining notes are on the crystal's structure and ground state.", "A crystal with this formula and space group has been made, but this one began from another, predicted structure, and needn't have the same arrangement of atoms.", "The gap in r²SCAN is typically 20 to 30% too narrow, by our tests."], "values": {"mean_charges_e": {"Ba": 1.52, "Zn": 1.13, "O": -1.39}, "mean_basin_volumes_Å3": {"Ba": 24.4, "Zn": 12.3, "O": 16.4}}, "structure": {"cell": {"a": 10.648, "b": 6.598, "c": 6.818, "beta": 112.9}, "sites": [["Ba", "8f", 0.1628, 0.1643, 0.1909], ["Zn", "4e", 0, 0.6003, 0.25], ["O", "4e", 0, 0.8922, 0.25], ["O", "8f", 0.1588, 0.4783, 0.447]], "relaxed_in": "r²SCAN", "starting_structure": "a calculated one from the Alexandria database"}, "ground_state": {"method": "r²SCAN", "program": "our DFT code", "energy_above_hull_meV_per_atom": 48, "magnetic_order": "none"}, "notes_on_the_results": {"notes": ["The remaining notes are on the crystal's structure and ground state.", "The crystal lies 48 meV per atom above another structure of this formula, a measured one (COD 2002534) in space group C2/c too but with its atoms arranged differently."]}, "run_times": {"this_property": ["Our DFT code, r²SCAN single point with Bader charges (12 atoms, 180 k-points): 25 s on 4 vCPUs (AMD EPYC)."]}}